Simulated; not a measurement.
{"formula": "BaLaB12", "space_group": "P4/mmm", "property": "relaxed structure and formation energy", "method": {"name": "r²SCAN", "program": "dft", "known_error": "On alloys and other crystals with few anions or none in our tests, it missed measured formation enthalpies by 0.05 eV per atom and volumes by 1.5% on average. Its competing phases and elements may have used one too. Put on one zero, their energies agreed within 0.13 meV per atom in nine of ten, but about one magnetic run in fifty ended in another state."}, "notes": ["A learned potential took the relaxation's first steps, and DFT finished it. No distortion of lower symmetry was looked for, except any that an order of spins or orbitals brings, so the crystal may be unstable against one.", "The hull is built from a list of measured and predicted phases of these elements, in the same method. Most of those were relaxed by a learned potential and then loosely by DFT, which in a few left the potential's cell as it was.", "The states at the Fermi level are averaged over about 0.1 eV.", "A label such as B1 counts that element's sites, in the structure's order.", "Our list of phases has no other structure of this formula, so none was compared.", "The relaxed crystal is itself among the listed phases, one from the Materials Project."], "values": {"formation_energy_eV_per_atom": -0.571, "energy_above_hull_meV_per_atom": 0, "cohesive_energy_eV_per_atom": 6.3, "band_gap_eV": 0.0, "states_at_fermi_level_per_eV_per_atom": 0.08, "unenhanced_sommerfeld_coefficient_mJ_per_K2_per_mol_of_atoms": 0.19, "density_g_per_cm3": 4.53, "volume_Å3_per_atom": 10.62, "magnetic_order": "none", "dimensions_of_bonding": 3, "is_polar": false, "nearest_neighbours_Å": {"B–B": 1.67, "La–B": 3.07, "Ba–B": 3.1}, "neighbours": {"Ba": "24 B (8 at 3.10 and 16 at 3.11 Å)", "La": "24 B (16 at 3.07 and 8 at 3.09 Å)", "B1": "5 B (1 at 1.74 and 4 at 1.78 Å) and 4 Ba at 3.10 Å", "B2": "5 B (1 at 1.67 and 4 at 1.76 Å) and 4 La at 3.09 Å", "B3": "5 B at 1.70 to 1.78 Å, 2 La at 3.07 Å and 2 Ba at 3.11 Å"}, "lowest_mixture_of_other_formulas": [{"formula": "Ba2LaB18", "space_group": "P4/mmm", "share_of_atoms": 0.75, "formation_energy_eV_per_atom": -0.55, "structure_is_by_analogy": true}, {"formula": "LaB6", "space_group": "Pm-3m", "share_of_atoms": 0.25, "formation_energy_eV_per_atom": -0.628, "structure_is_from": "the Materials Project"}], "energy_above_that_mixture_meV_per_atom": -2}, "structure": {"cell": {"a": 4.203, "c": 8.418}, "sites": [["Ba", "1a", 0, 0, 0], ["La", "1b", 0, 0, 0.5], ["B", "2h", 0.5, 0.5, 0.1036], ["B", "2h", 0.5, 0.5, 0.4008], ["B", "8t", 0.2023, 0.5, 0.2538]], "relaxed_in": "r²SCAN", "before_relaxation": {"source": "a calculated one from the Materials Project", "space_group": "P4/mmm", "cell": {"a": 4.208, "c": 8.429}, "sites": [["Ba", "1a", 0, 0, 0], ["La", "1b", 0, 0, 0.5], ["B", "2h", 0.5, 0.5, 0.1038], ["B", "2h", 0.5, 0.5, 0.4011], ["B", "8t", 0.2024, 0.5, 0.2542]]}}, "notes_on_the_results": {"notes": ["The formation energy is relative to bcc Ba, double hcp La and α-rhombohedral B.", "No moments survive from a start with parallel spins."]}, "run_times": {"relaxation_and_ground_state": ["The learned potential PET-MAD, first guess at the structure, which DFT may not use (14 atoms): 10 s on 4 vCPUs (Intel Xeon).", "r²SCAN single point, 4 runs (14 atoms): from 7 s (216 k-points, light settings) to 15 s (576 k-points) on 4 vCPUs (AMD EPYC), summing to 44 s.", "r²SCAN relaxation (14 atoms, 294 k-points, 6 steps): 10 s on 16 vCPUs (AMD EPYC).", "r²SCAN single point with band energies (14 atoms, 294 k-points, bands at 158 k-points): 9 s on 16 vCPUs (AMD EPYC).", "Together these used 8.7 vCPU-minutes."]}}